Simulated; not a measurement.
{"formula": "ScInF4", "space_group": "C2/c", "property": "point defect", "of": {"defect": "interstitial H"}, "method": {"name": "HSE06 supercell at one k-point, with the atoms held where r²SCAN left them after a search in PBEsol, and corrected for its size", "program": "VASP 6.6.1, with our DFT code for the band gap and the permittivities, and pydefect 0.10.1 for the correction", "known_error": "Hydrogen's levels were 0.09 eV from measured ones on average in eight semiconductors, though in wide gaps it came out deep where a shallow state is also seen; it binds localised holes less deeply than our study in r²SCAN, by up to 2 eV in the widest gaps."}, "notes": ["Charges from +1 to −1 were calculated, in a supercell of 60 atoms whose images lie 10.3 Å apart. There, at one mean-value k-point, away from Γ, VASP relaxed 13 defect structures with PBEsol, and then, with r²SCAN, the best at each charge that the defect held. A relaxation stops, often at its first step in the second functional, once it is predicted to gain under 4 meV more in the first or 8 meV in the second, and that gain is counted. One that runs out of steps may have up to 50 meV left. The size correction (after Kumagai and Oba) uses a static permittivity of 13 to 39 by axis.", "Only its likeliest places were calculated, so a lower one may have been missed. Only the nearest neighbours are listed, so longer bonds may be left out.", "The remaining notes are on the crystal's structure and ground state.", "The gap of a halide in r²SCAN is typically 25 to 35% too narrow, by our tests."], "caution": "Some of these results are doubtful; see the notes after them.", "values": {"host_band_gap_eV": 3.67, "stable_charges": [1, -1], "further_charges_may_be_stable": true, "transition_levels": [{"charges": "+1/-1", "above_valence_band_eV": 1.83, "below_conduction_band_eV": 1.85}]}, "structure": {"cell": {"a": 13.426, "b": 5.235, "c": 5.733, "beta": 106.05}, "sites": [["Sc", "4c", 0.25, 0.25, 0], ["In", "4e", 0, 0.2521, 0.25], ["F", "8f", 0.1078, 0.1024, 0.9403], ["F", "8f", 0.2084, 0.4564, 0.6865]], "relaxed_in": "r²SCAN", "starting_structure": "a calculated one from the Alexandria database"}, "ground_state": {"method": "r²SCAN", "program": "our DFT code", "energy_above_hull_meV_per_atom": 16, "magnetic_order": "none"}, "notes_on_the_results": {"notes": ["VASP then ran HSE06 on four of the defect's structures and on the perfect cell, with the atoms held. Those are the states that were stable in r²SCAN or might become so, and the hybrid hasn't tested any other charge. The valence-band top is the perfect cell's highest level, moved by r²SCAN's step from its k-point to the true top, and the gap of 3.7 eV is HSE06's by our DFT code.", "As the Fermi level rises through the gap, the defect's charge goes from +1 to −1. (+1/−1) lies 1.83 eV above the valence-band top and 1.85 eV below the conduction-band bottom. It takes more than one electron at once, but there the charge 0 lies 0.10 eV higher, so near that a negative U isn't shown.", "Counting from the valence-band top, the study from r²SCAN's energies, in the same gap, has (+1/0) unsettled at 1.19 eV; (0/−1) at 2.14 eV. That study's energy at a charge of 0 isn't plain r²SCAN's, whose self-interaction tends to spread a carrier. The trapped hole's energy is taken from its orbital, as calculated in the same structure without that carrier.", "At a charge of +1, it has 2 F at 1.11 to 1.18 Å. At a charge of −1, it has 2 In at 1.93 Å.", "With self-interaction taken out, the study in r²SCAN traps a hole 2.14 eV from the valence-band top, at a charge of 0. Methods can differ by half an eV or more on such a carrier, even on one structure.", "At a charge of −1 at least one starting structure didn't settle, or rearranged the whole cell, and is left out.", "HSE06 often makes so wide a gap too narrow, by a few tenths of an eV or, in the widest, by over 2 eV, so levels may lie further from one edge or both than is given, and one just inside the true gap may be missed."]}, "run_times": {"this_property": ["Our DFT code, r²SCAN single point (12 atoms, 48 k-points): 6 s on 4 vCPUs (AMD EPYC).", "Our DFT code, HSE06 single point with band energies (12 atoms, 48 k-points, bands at 2 k-points): 67 s on 16 vCPUs (AMD EPYC).", "Our DFT code, r²SCAN single point with band energies (12 atoms, 100 k-points, bands at 4 k-points): 9 s on 4 vCPUs (AMD EPYC).", "Our DFT code, r²SCAN DFPT Γ-point phonons, permittivity and Born charges with their ground state (12 atoms, 75 k-points, further k-points of its own for the field's response): 51 s on 16 vCPUs (AMD EPYC).", "pydefect, finite-size charge corrections, 20 runs: 2 to 3 s each on 4 vCPUs, summing to 55 s.", "Its runs, timed or not, include those on the perfect crystal, and the semilocal search for the defect's structures."]}}